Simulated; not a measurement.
{"formula": "CsCaAsO4", "space_group": "P2_1/m", "property": "spin–orbit splittings at the band edges", "method": {"name": "r²SCAN with spin–orbit coupling", "program": "dft", "known_error": "In our tests on 11 semiconductors with no atom heavier than tellurium, r²SCAN's split-off energies were typically 5% under the measured ones (in Carrier and Wei, arXiv:cond-mat/0403409), while its gaps are usually too narrow, and its spin splittings have had only one test against measurement (Sakano et al., arXiv:1205.3005)."}, "notes": ["The bands, and so the gap, were made self-consistent with spin–orbit coupling, with no atom moved.", "The crystal has an inversion, which with time reversal keeps every level twofold, so no band's spins are split.", "The remaining notes are on the crystal's structure and ground state.", "The gap in r²SCAN is typically 20 to 30% too narrow, by our tests."], "values": {"r²SCAN_gap_without_the_coupling_eV": 4.73, "r²SCAN_gap_with_the_coupling_eV": 4.73, "valence_top_at": "Γ", "conduction_bottom_at": "Γ", "valence_spin_splitting_meV": 0, "valence_spin_splitting_coefficient_α_eV_Å": 0, "conduction_spin_splitting_meV": 0, "conduction_spin_splitting_coefficient_α_eV_Å": 0}, "structure": {"cell": {"a": 5.805, "b": 5.942, "c": 7.921, "beta": 107.54}, "sites": [["Cs", "2e", 0.2055, 0.25, 0.4351], ["Ca", "2e", 0.2891, 0.25, 0.9604], ["As", "2e", 0.7455, 0.25, 0.8491], ["O", "2e", 0.9148, 0.25, 0.709], ["O", "2e", 0.9405, 0.25, 0.056], ["O", "4f", 0.4467, 0.5271, 0.176]], "relaxed_in": "r²SCAN", "starting_structure": "a calculated one from the Alexandria database"}, "ground_state": {"method": "r²SCAN", "program": "dft", "energy_above_hull_meV_per_atom": 1, "magnetic_order": "none"}, "notes_on_the_results": {"notes": ["Without the coupling, neither edge is a threefold level that lies clear of the other bands, so no split-off energy is given."]}, "run_times": {"this_property": ["r²SCAN+SOC single point with band energies (14 atoms, 36 k-points, with a search for the band edges over many further k-points): 14 s on 16 vCPUs (AMD EPYC)."]}}